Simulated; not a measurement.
{"material": "amorphous Al₅₁Si₂₅Zr₂₄ oxide", "nominal_atomic_percent": {"Al": 18.58, "O": 63.57, "Si": 9.11, "Zr": 8.74}, "how_its_cells_were_made": "The learned potential PET-MAD-S 1.6 cooled 6 melts of about 99 atoms (starting temperature 3300 to 4300 K) at 73 to 95 K/ps, with its pressure corrected to DFT's, to 45% of their starting temperature, and then to 300 K in a few ps. VASP, in r²SCAN+rVV10 without spin, then relaxed each glass's atoms and volume at 0 K. Springs kept the hot anions from pairing. So fast a quench leaves more disorder than a real glass has, and the composition may really crystallise or unmix.", "cell": "Number 2 of 6. One cell's values scatter about the glass's.", "atoms_in_the_cell": {"Al": 18, "O": 61, "Si": 9, "Zr": 8}, "structure": {"method": "A learned potential's quench, last relaxed in r²SCAN+rVV10 by our DFT code.", "cubic_cell_side_angstrom": 10.625, "positions_angstrom": {"Al": [[6.95, 5.38, 4.1], [1.5, 3.48, 6.45], [6.03, 4.51, 1.06], [4.89, 10.03, 4.28], [4.37, 7.53, 4.27], [9.62, 3.0, 7.95], [1.46, 6.0, 5.15], [6.64, 7.14, 2.1], [9.51, 5.81, 3.4], [8.89, 2.79, 4.75], [7.49, 2.0, 9.92], [7.85, 4.65, 9.33], [2.9, 0.89, 5.91], [2.28, 2.27, 8.89], [2.49, 3.17, 3.67], [6.45, 5.96, 6.97], [0.49, 8.65, 9.69], [8.41, 9.37, 0.58]], "O": [[7.63, 3.04, 8.39], [1.85, 8.95, 0.16], [8.85, 10.37, 2.35], [9.01, 8.0, 7.24], [9.28, 4.79, 8.05], [7.69, 6.28, 5.74], [0.42, 4.62, 5.79], [2.68, 3.93, 9.15], [7.96, 6.35, 2.9], [6.02, 7.59, 7.46], [6.36, 0.12, 3.52], [0.78, 10.33, 2.94], [6.33, 4.12, 2.82], [9.92, 9.97, 10.23], [2.51, 9.85, 5.63], [4.99, 9.59, 10.23], [2.99, 6.97, 5.15], [10.5, 5.78, 1.84], [8.69, 5.5, 10.59], [6.51, 5.54, 8.66], [3.85, 6.26, 9.65], [2.98, 4.45, 6.4], [2.09, 5.16, 0.73], [7.14, 3.52, 0.09], [5.57, 5.1, 5.72], [10.35, 1.44, 1.21], [7.14, 2.36, 4.8], [9.36, 1.88, 9.48], [4.14, 3.55, 4.27], [6.36, 0.92, 8.88], [2.72, 2.42, 2.15], [3.61, 1.66, 10.09], [8.09, 8.89, 4.39], [4.42, 4.14, 0.56], [9.86, 1.78, 3.75], [2.94, 1.07, 7.68], [2.02, 7.22, 2.43], [7.29, 8.88, 9.75], [6.99, 8.85, 1.89], [4.28, 0.97, 4.72], [3.22, 0.06, 1.22], [8.71, 4.43, 4.2], [5.6, 6.6, 3.46], [6.09, 6.34, 0.67], [3.96, 8.95, 3.21], [5.09, 2.74, 6.65], [1.34, 9.29, 8.32], [10.49, 6.67, 4.54], [1.96, 2.29, 5.17], [9.01, 2.34, 6.44], [3.83, 8.65, 8.34], [1.27, 1.02, 9.76], [7.45, 0.42, 0.31], [5.22, 1.75, 1.63], [0.78, 2.77, 7.85], [5.35, 8.67, 5.26], [0.15, 6.96, 9.85], [9.26, 7.92, 1.05], [1.78, 4.83, 3.45], [1.06, 6.89, 6.79], [7.09, 10.56, 6.58]], "Si": [[6.41, 10.27, 9.89], [10.41, 0.93, 10.31], [9.77, 6.54, 0.41], [4.4, 3.96, 5.86], [1.55, 5.75, 2.08], [3.69, 1.63, 1.1], [3.3, 4.86, 10.28], [7.57, 9.73, 3.16], [10.18, 0.7, 2.65]], "Zr": [[6.9, 1.84, 6.87], [3.02, 10.2, 9.55], [2.21, 9.22, 2.16], [5.4, 7.42, 9.4], [5.62, 2.26, 3.49], [2.46, 8.36, 6.88], [7.38, 8.66, 6.27], [9.75, 6.27, 6.65]]}}, "density": {"method": "The volume that VASP's r²SCAN+rVV10 gave after the learned potential's quench.", "known_error": "It was 4% from the measured density (root mean square) in 45 oxide glasses and dense films.", "g_per_cm3": 3.38}, "thermal_conductivity": {"method": "Calculated by the harmonic theory of Allen and Feldman, in r²SCAN+rVV10 without spin, by our plane-wave PAW DFT code. That relaxed the cell's atoms again at its volume, to 0.003 eV/Å, and found its force constants by perturbation theory, at 500 eV and Γ. They were interpolated to 4×4×4 wavevectors, with the long-ranged forces of the Born charges. A mode's diffusivity sums its couplings to the others by the heat flux, and we gave that sum's delta function a Gaussian's standard deviation of 1.5 meV, which is four spacings of the lower half of the modes. The modes have Bose–Einstein statistics, and the structure is frozen at every temperature. Anharmonicity, the long free paths of sound waves, any electrons' heat and a film's interfaces are left out.", "known_error": "It usually reads low, and it failed its check on films. For about 55 bulk oxide glasses at room temperature, it gave a median 0.8 of the measured value, and 0.65 to 1.1 for eight in ten. About a quarter of those were measured as diffusivities, which we multiplied by our own heat capacities. For 19 oxide and nitride films the median was 0.8 too, but that range was 0.5 to 1.6, and it predicted the changes between one laboratory's films no better than assuming none. In–Zn and In–Ga–Zn oxides read 0.45 to 0.75, and no oxide of Hf or Zr could be checked. Other temperatures are nearly unchecked, and the cold values can be much lower still, as Si₃N₄'s was at 100 K.", "at_300_k_w_per_m_k": 1.01, "along_x_y_and_z_at_300_k_w_per_m_k": [0.951, 1.12, 0.967], "by_temperature_w_per_m_k": {"100 K": 0.454, "150 K": 0.667, "200 K": 0.821, "250 K": 0.932, "300 K": 1.01, "400 K": 1.12, "500 K": 1.18, "600 K": 1.21}}, "dielectric_response": {"method": "Perturbation theory in r²SCAN+rVV10 by our DFT code, on a shifted 2×2×2 mesh, with the ions' part from the harmonic modes at Γ. One soft mode can dominate that part in a cell.", "known_error": "These weren't themselves checked against measurements. In 356 oxide cells both constants were a median 2% above those of a method in VASP, whose static constant erred by about 25% against measured oxides. That one was 1.6 to 1.8 times too high for five of nine films with much La or Zr, and only 0.4 to 0.6 of the four highest measured constants, those of Nb₂O₅, SrTa₂O₆, LaLuO₃ and a bismuth borate.", "electronic_dielectric_constant": 2.99, "static_dielectric_constant": 9.05, "mean_born_charges_e": {"Al": 2.82, "O": -1.93, "Si": 3.35, "Zr": 4.63}}, "run_times": ["r²SCAN+rVV10 relaxation, perturbation theory with a field and Allen–Feldman sums in our DFT code (96 atoms): 387 s on 16 vCPUs (AMD EPYC)."]}